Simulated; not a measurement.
{"formula": "C22H29BO4", "space_group": "P1", "property": "electric field gradients and quadrupole couplings", "method": {"name": "r²SCAN+rVV10", "program": "dft", "known_error": "In our tests on 74 crystals, 83 quadrupole couplings of various elements lay typically 10% from the measured ones, and within 25% four times in five, though small ones can be far off."}, "notes": ["The gradients are for atoms at rest. Vzz is the tensor's principal value of largest size. A coupling is the size of eQVzz/h, for the isotope's tabulated quadrupole moment Q (Stone, IAEA, INDC(NDS)-0833, 2021). A site's number counts its element's sites in the structure's order.", "Our tests had no ²H. Where water or a CH₃, NH₃ or NH₄ group turns, a measured coupling is an average, and can be far smaller.", "The remaining notes are on the crystal's structure and ground state.", "In a crystal of molecules, the gap in r²SCAN+rVV10 was typically 35 to 45% narrower than by G₀W₀ in our tests."], "caution": "Some of these results are doubtful; see the notes after them.", "values": {"sites": {"C1": {"Vzz_1e21_V_per_m2": 2.66, "asymmetry": 0.38}, "C2": {"Vzz_1e21_V_per_m2": 4.03, "asymmetry": 0.09}, "C3": {"Vzz_1e21_V_per_m2": 2.33, "asymmetry": 0.28}, "C4": {"Vzz_1e21_V_per_m2": -1.91, "asymmetry": 0.33}, "C5": {"Vzz_1e21_V_per_m2": 3.3, "asymmetry": 0.12}, "C6": {"Vzz_1e21_V_per_m2": 4.1, "asymmetry": 0.09}, "C7": {"Vzz_1e21_V_per_m2": 2.88, "asymmetry": 0.08}, "C8": {"Vzz_1e21_V_per_m2": 2.9, "asymmetry": 0.38}, "C9": {"Vzz_1e21_V_per_m2": 0.55, "asymmetry": 0.45}, "C10": {"Vzz_1e21_V_per_m2": 0.77, "asymmetry": 0.36}, "C11": {"Vzz_1e21_V_per_m2": 0.84, "asymmetry": 0.31}, "C12": {"Vzz_1e21_V_per_m2": 0.6, "asymmetry": 0.29}, "C13": {"Vzz_1e21_V_per_m2": 3.1, "asymmetry": 0.12}, "C14": {"Vzz_1e21_V_per_m2": 2.79, "asymmetry": 0.08}, "C15": {"Vzz_1e21_V_per_m2": 4.98, "asymmetry": 0.16}, "C16": {"Vzz_1e21_V_per_m2": 2.94, "asymmetry": 0.2}, "C17": {"Vzz_1e21_V_per_m2": 2.84, "asymmetry": 0.32}, "C18": {"Vzz_1e21_V_per_m2": 2.92, "asymmetry": 0.29}, "C19": {"Vzz_1e21_V_per_m2": -3.7, "asymmetry": 0.98}, "C20": {"Vzz_1e21_V_per_m2": 0.61, "asymmetry": 0.6}, "C21": {"Vzz_1e21_V_per_m2": 0.73, "asymmetry": 0.62}, "C22": {"Vzz_1e21_V_per_m2": 0.66, "asymmetry": 0.64}, "H1": {"Vzz_1e21_V_per_m2": 2.79, "asymmetry": 0.05, "isotope": "2H", "quadrupole_coupling_size_MHz": 0.193, "highest_NQR_line_MHz": 0.147}, "H2": {"Vzz_1e21_V_per_m2": 2.81, "asymmetry": 0.03, "isotope": "2H", "quadrupole_coupling_size_MHz": 0.194, "highest_NQR_line_MHz": 0.147}, "H3": {"Vzz_1e21_V_per_m2": 2.81, "asymmetry": 0.03, "isotope": "2H", "quadrupole_coupling_size_MHz": 0.194, "highest_NQR_line_MHz": 0.147}, "H4": {"Vzz_1e21_V_per_m2": 2.81, "asymmetry": 0.03, "isotope": "2H", "quadrupole_coupling_size_MHz": 0.194, "highest_NQR_line_MHz": 0.147}, "H5": {"Vzz_1e21_V_per_m2": 2.83, "asymmetry": 0.03, "isotope": "2H", "quadrupole_coupling_size_MHz": 0.196, "highest_NQR_line_MHz": 0.148}, "H6": {"Vzz_1e21_V_per_m2": 2.8, "asymmetry": 0.03, "isotope": "2H", "quadrupole_coupling_size_MHz": 0.194, "highest_NQR_line_MHz": 0.147}, "H7": {"Vzz_1e21_V_per_m2": 2.8, "asymmetry": 0.02, "isotope": "2H", "quadrupole_coupling_size_MHz": 0.193, "highest_NQR_line_MHz": 0.146}, "H8": {"Vzz_1e21_V_per_m2": 2.76, "asymmetry": 0.03, "isotope": "2H", "quadrupole_coupling_size_MHz": 0.191, "highest_NQR_line_MHz": 0.144}, "H9": {"Vzz_1e21_V_per_m2": 2.79, "asymmetry": 0.02, "isotope": "2H", "quadrupole_coupling_size_MHz": 0.193, "highest_NQR_line_MHz": 0.146}, "H10": {"Vzz_1e21_V_per_m2": 2.75, "asymmetry": 0.03, "isotope": "2H", "quadrupole_coupling_size_MHz": 0.19, "highest_NQR_line_MHz": 0.144}, "H11": {"Vzz_1e21_V_per_m2": 2.79, "asymmetry": 0.03, "isotope": "2H", "quadrupole_coupling_size_MHz": 0.193, "highest_NQR_line_MHz": 0.146}, "H12": {"Vzz_1e21_V_per_m2": 2.81, "asymmetry": 0.03, "isotope": "2H", "quadrupole_coupling_size_MHz": 0.194, "highest_NQR_line_MHz": 0.147}, "H13": {"Vzz_1e21_V_per_m2": 2.67, "asymmetry": 0.07, "isotope": "2H", "quadrupole_coupling_size_MHz": 0.185, "highest_NQR_line_MHz": 0.142}, "H14": {"Vzz_1e21_V_per_m2": 2.77, "asymmetry": 0.04, "isotope": "2H", "quadrupole_coupling_size_MHz": 0.191, "highest_NQR_line_MHz": 0.145}, "H15": {"Vzz_1e21_V_per_m2": 2.9, "asymmetry": 0.06, "isotope": "2H", "quadrupole_coupling_size_MHz": 0.2, "highest_NQR_line_MHz": 0.153}, "H16": {"Vzz_1e21_V_per_m2": 2.85, "asymmetry": 0.03, "isotope": "2H", "quadrupole_coupling_size_MHz": 0.197, "highest_NQR_line_MHz": 0.149}, "H17": {"Vzz_1e21_V_per_m2": 2.69, "asymmetry": 0.08, "isotope": "2H", "quadrupole_coupling_size_MHz": 0.186, "highest_NQR_line_MHz": 0.143}, "H18": {"Vzz_1e21_V_per_m2": 2.83, "asymmetry": 0.06, "isotope": "2H", "quadrupole_coupling_size_MHz": 0.196, "highest_NQR_line_MHz": 0.15}, "H19": {"Vzz_1e21_V_per_m2": 2.86, "asymmetry": 0.07, "isotope": "2H", "quadrupole_coupling_size_MHz": 0.198, "highest_NQR_line_MHz": 0.152}, "H20": {"Vzz_1e21_V_per_m2": 2.77, "asymmetry": 0.02, "isotope": "2H", "quadrupole_coupling_size_MHz": 0.191, "highest_NQR_line_MHz": 0.145}, "H21": {"Vzz_1e21_V_per_m2": 2.87, "asymmetry": 0.05, "isotope": "2H", "quadrupole_coupling_size_MHz": 0.199, "highest_NQR_line_MHz": 0.152}, "H22": {"Vzz_1e21_V_per_m2": 2.66, "asymmetry": 0.03, "isotope": "2H", "quadrupole_coupling_size_MHz": 0.184, "highest_NQR_line_MHz": 0.139}, "H23": {"Vzz_1e21_V_per_m2": 2.81, "asymmetry": 0.04, "isotope": "2H", "quadrupole_coupling_size_MHz": 0.194, "highest_NQR_line_MHz": 0.147}, "H24": {"Vzz_1e21_V_per_m2": 2.74, "asymmetry": 0.03, "isotope": "2H", "quadrupole_coupling_size_MHz": 0.189, "highest_NQR_line_MHz": 0.143}, "H25": {"Vzz_1e21_V_per_m2": 2.78, "asymmetry": 0.04, "isotope": "2H", "quadrupole_coupling_size_MHz": 0.192, "highest_NQR_line_MHz": 0.146}, "H26": {"Vzz_1e21_V_per_m2": 2.86, "asymmetry": 0.07, "isotope": "2H", "quadrupole_coupling_size_MHz": 0.198, "highest_NQR_line_MHz": 0.152}, "H27": {"Vzz_1e21_V_per_m2": 2.8, "asymmetry": 0.03, "isotope": "2H", "quadrupole_coupling_size_MHz": 0.194, "highest_NQR_line_MHz": 0.147}, "H28": {"Vzz_1e21_V_per_m2": 2.88, "asymmetry": 0.09, "isotope": "2H", "quadrupole_coupling_size_MHz": 0.199, "highest_NQR_line_MHz": 0.153}, "H29": {"Vzz_1e21_V_per_m2": 2.84, "asymmetry": 0.02, "isotope": "2H", "quadrupole_coupling_size_MHz": 0.196, "highest_NQR_line_MHz": 0.148}, "B": {"Vzz_1e21_V_per_m2": 3.09, "asymmetry": 0.48, "Vzz_axis": "at 87° to its shortest bond (to O)", "isotope": "11B", "quadrupole_coupling_size_MHz": 3.03, "highest_NQR_line_MHz": 1.57}, "O1": {"Vzz_1e21_V_per_m2": 13.7, "asymmetry": 0.26, "isotope": "17O", "quadrupole_coupling_size_MHz": 8.48, "highest_NQR_line_MHz": 2.51}, "O2": {"Vzz_1e21_V_per_m2": 15.1, "asymmetry": 0.32, "isotope": "17O", "quadrupole_coupling_size_MHz": 9.32, "highest_NQR_line_MHz": 2.74}, "O3": {"Vzz_1e21_V_per_m2": -14.2, "asymmetry": 0.04, "isotope": "17O", "quadrupole_coupling_size_MHz": 8.77, "highest_NQR_line_MHz": 2.63}, "O4": {"Vzz_1e21_V_per_m2": 13.7, "asymmetry": 0.29, "isotope": "17O", "quadrupole_coupling_size_MHz": 8.5, "highest_NQR_line_MHz": 2.51}}}, "structure": {"cell": {"a": 6.132, "b": 9.086, "c": 10.064, "alpha": 69.05, "beta": 74.21, "gamma": 71.61}, "sites": [["C", "1a", 0, 0, 0], ["C", "1a", -0.0023, 0.2144, 0.3097], ["C", "1a", 0.0307, 0.7682, 0.2227], ["C", "1a", 0.0537, 0.5297, 0.4541], ["C", "1a", 0.1047, 0.0906, 0.8713], ["C", "1a", 0.1165, 0.103, 0.4424], ["C", "1a", 0.1351, 0.865, 0.0911], ["C", "1a", 0.161, 0.6343, 0.3105], ["C", "1a", 0.1696, 0.2361, 0.1671], ["C", "1a", 0.1672, 0.6384, 0.8822], ["C", "1a", 0.197, 0.4945, 0.5706], ["C", "1a", 0.3237, 0.968, 0.4116], ["C", "1a", 0.3498, 0.0514, 0.8287], ["C", "1a", 0.383, 0.8245, 0.0473], ["C", "1a", 0.4059, 0.5273, 0.8574], ["C", "1a", 0.4067, 0.593, 0.2636], ["C", "1a", 0.4863, 0.9212, 0.915], ["C", "1a", 0.5139, 0.6854, 0.1374], ["C", "1a", 0.686, 0.5169, 0.6416], ["C", "1a", 0.7892, 0.1669, 0.2995], ["C", "1a", 0.8006, 0.6172, 0.5018], ["C", "1a", 0.9449, 0.0346, 0.5741], ["H", "1a", -0.0016, 0.1908, 0.8008], ["H", "1a", 0.0339, 0.9767, 0.6667], ["H", "1a", 0.0562, 0.6417, 0.8123], ["H", "1a", 0.0838, 0.5962, 0.9948], ["H", "1a", 0.0791, 0.3274, 0.082], ["H", "1a", 0.1142, 0.4285, 0.6763], ["H", "1a", 0.1818, 0.7613, 0.8618], ["H", "1a", 0.2125, 0.6081, 0.5776], ["H", "1a", 0.2378, 0.1236, 0.1373], ["H", "1a", 0.2682, 0.8851, 0.3784], ["H", "1a", 0.3154, 0.2771, 0.1727], ["H", "1a", 0.3721, 0.4194, 0.5481], ["H", "1a", 0.4003, 0.4104, 0.8532], ["H", "1a", 0.3964, 0.8992, 0.51], ["H", "1a", 0.4288, 0.124, 0.7265], ["H", "1a", 0.4597, 0.0146, 0.3264], ["H", "1a", 0.5052, 0.5062, 0.9406], ["H", "1a", 0.5146, 0.487, 0.3282], ["H", "1a", 0.6749, 0.89, 0.8821], ["H", "1a", 0.6501, 0.173, 0.393], ["H", "1a", 0.7025, 0.6511, 0.1058], ["H", "1a", 0.6926, 0.6398, 0.4224], ["H", "1a", 0.7202, 0.2483, 0.2023], ["H", "1a", 0.7914, 0.7352, 0.5114], ["H", "1a", 0.7963, 0.1307, 0.5992], ["H", "1a", 0.8111, 0.0298, 0.0324], ["H", "1a", 0.8424, 0.0435, 0.2913], ["H", "1a", 0.842, 0.8032, 0.2516], ["H", "1a", 0.8821, 0.9438, 0.5572], ["B", "1a", 0.0532, 0.368, 0.4274], ["O", "1a", 0.1959, 0.2184, 0.478], ["O", "1a", 0.5337, 0.6091, 0.7205], ["O", "1a", 0.7239, 0.3699, 0.6767], ["O", "1a", 0.9168, 0.3714, 0.3381]], "relaxed_in": "r²SCAN+rVV10", "starting_structure": "a measured one from the Crystallography Open Database"}, "ground_state": {"method": "r²SCAN+rVV10", "program": "dft", "energy_above_hull_meV_per_atom": 133, "magnetic_order": "none"}, "notes_on_the_results": {"notes": ["By Löwdin's projections, B's p orbital along the axis of Vzz holds 0.47 electrons, and the two across it 0.66 each on average. These counts move charge from anions to cations, so they compare only between sites with like neighbours, and to about 0.03 electron. In our tests an imbalance of under 0.2 electron followed the gradient poorly.", "Where the asymmetry is near 1, Vzz's sign and axis say little."]}, "run_times": {"this_property": ["r²SCAN+rVV10 single point with electric field gradients (56 atoms, 90 k-points): 44 s on 16 vCPUs (Intel Xeon).", "r²SCAN+rVV10 single point (56 atoms, 90 k-points): 42 s on 16 vCPUs (AMD EPYC).", "Together these used 23 vCPU-minutes."]}}